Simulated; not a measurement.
{"formula": "SnRuIrO6", "space_group": "P4_2nm", "property": "Mössbauer parameters", "of": {"nucleus": "119Sn"}, "method": {"name": "r²SCAN", "program": "dft", "known_error": "In our tests its isomer shifts missed 27 measured ones by 0.12 mm/s on average, and its splittings were typically a quarter off, and too large for tin(II)."}, "notes": ["The parameters are for atoms at rest. Velocities are for the γ ray of 23.87 keV. The splitting has the sign of eQVzz, for the excited level's tabulated quadrupole moment Q of −132 mb (Stone, IAEA, INDC(NDS)-0833, 2021).", "The hyperfine field rests on the calculated magnetic order, leaves out its orbital and dipolar parts, and isn't given as a value. At Sb in Pd₂MnSb it was 15% too large (Phys. Rev. C 13, OSTI 7362589).", "The isomer shift is against CaSnO₃ or SnO₂, from the density at the nucleus by a straight line that is fitted to the measured shifts of 27 sites. How well it ranks similar crystals hasn't been tested.", "Spin–orbit coupling is left out, which can move the gradients at and beside Sn and Ir. In our tests it moved some heavy elements' by next to nothing, and Bi's in Bi₂Se₃ by over half.", "The gradients are those of the magnetic state, whose order, uneven filling of the orbitals or slight distortion can give a site a gradient or an asymmetry that the structure's symmetry forbids.", "The remaining notes are on the crystal's structure and ground state.", "The magnetic orders were compared without spin–orbit coupling, which is strong on Ru and Ir, and can change which is lowest.", "r²SCAN can choose the wrong magnetic order, or give one to a crystal that really has none."], "caution": "The crystal's structure or ground state is in some doubt; see the notes after the results.", "values": {"sites": {"Sn": {"isomer_shift_mm_per_s": 0.32, "quadrupole_splitting_mm_per_s": -0.75, "Vzz_1e21_V_per_m2": 9.1, "asymmetry": 0.02, "Vzz_axis": "at right angles to c", "contact_hyperfine_field_T": null}}}, "structure": {"cell": {"a": 4.582, "c": 9.546}, "sites": [["Sn", "2a", 0, 0, 0], ["Ru", "2a", 0, 0, 0.3319], ["Ir", "2a", 0, 0, 0.6683], ["O", "4c", 0.1855, 0.1855, 0.4994], ["O", "4c", 0.1971, 0.1971, 0.1702], ["O", "4c", 0.1971, 0.1971, 0.8305]], "relaxed_in": "r²SCAN", "starting_structure": "a calculated one from the Alexandria database"}, "ground_state": {"method": "r²SCAN", "program": "dft", "energy_above_hull_meV_per_atom": 66, "magnetic_order": "ferrimagnetic", "kind_of_order_is_decided_in_this_method": false}, "notes_on_the_results": {"notes": ["At Sn the calculation gives a contact hyperfine field of +4.7 T, counted as positive along the crystal's net spin moment.", "By Löwdin's projections, Sn's valence shell holds 0.86 s and 1.44 p electrons, of which the p orbital along the axis of Vzz holds 0.46 electrons, and the two across it 0.49 each on average. These counts move charge from anions to cations, so they compare only between sites with like neighbours, and to about 0.03 electron. In our tests an imbalance of under 0.2 electron followed the gradient poorly. In a few test crystals an s electron was worth about +3.6 mm/s of shift, and a p electron −0.4.", "The remaining notes are on the crystal's structure and ground state.", "The magnetic order is undecided, since the lowest states are too close to rank with confidence.", "Without a U, the gap in r²SCAN of a compound with moments on an open d shell can be several times too narrow."]}, "run_times": {"this_property": ["r²SCAN single point with electric field gradients (18 atoms, 196 k-points, spin-polarised): 54 s on 4 vCPUs (AMD EPYC).", "r²SCAN single point (18 atoms, 196 k-points, spin-polarised): 96 s on 4 vCPUs (AMD EPYC).", "Together these used 10 vCPU-minutes."]}}